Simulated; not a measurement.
{"material": "Fm-3m ScAs(100) on I4/mmm TiH₂(101)", "family": "joints between two conductors", "design": {"substrate": "TiH2", "film": "ScAs", "fit": 1}, "method": "One abrupt interface between two stoichiometric slabs in vacuum, at 0 K, with the film strained to the substrate. Indices are on the axes of each space group's standard setting. Each crystal was relaxed beforehand in r²SCAN+rVV10 in VASP. The learned potential PET-MAD ranked its faces and endings, and with D3 chose the arrangement, and but for magnetic metals and some other magnets set the film's thinning and inner displacements and each slab's far face, which DFT holds as they are. r²SCAN+rVV10 in our DFT code (PAW, 480 eV, dipole correction) relaxed up to 6 Å on each side of the interface, and the same atoms of each slab alone, for up to three pairs of endings. The values are those of the pair with the highest work of separation less the cost of its two cuts, which is the potential's less what the bare slabs gain in DFT.", "check_against_measurements": {"summary": "The works were compared with published values for 30 pairs. The 6 pairs of solid elements, whose values rest on estimated surface energies, were 0.27 J/m² off (root mean square), but the 24 of a metal on a carbide, nitride or boride, mostly measured as liquid drops and then raised by 28% (the median by which the solid metals' calculated surface energies exceed their liquids' measured surface tensions), were 1.3 J/m² too high on average, and their differences hardly beat predicting none (1.15 against 1.26 J/m²). The work functions of 41 faces, nearly all of elements, were 0.31 eV off, and 0.11 eV too low on average. Works between other compounds, and the distance, are unchecked. About a fifth of the library was added after this comparison: most of its magnets, ordered alloys and semimetals, every crystal of over 24 atoms, and those with Pr, Nd or a noble gas.", "properties": {"work of separation": {"bar": "missed, with an error in a change of 1.18 J/m², against a bar of 0.45 and 1.44 for predicting no change", "least_change_taken_as_resolved": "1.45 J/m²"}, "contact potential": {"bar": "missed, with an error in a change of 0.41 eV, against a bar of 0.30 and 0.82 for predicting no change", "least_change_taken_as_resolved": "0.45 eV"}}}, "warnings": ["Nothing tests how far the two crystals would react in time, or whether this interface could be grown. Other faces, endings or oxygen contents can give very different values."], "caution": "Some of these results are doubtful; see the notes after them.", "substrate": {"formula": "TiH2", "space_group": "I4/mmm", "lattice_lengths_A": [3.194, 3.194, 4.168], "face": "(101)", "cells_in_the_ending": 1, "outer_planes_before_relaxing": "H, Ti at 0.6 Å, H at 1.3 Å, H at 2.5 Å", "on_the_relaxed_bare_face": "each element's outermost atom lies at a depth of 0.0 Å for H and 0.8 Å for Ti", "bare_work_function_eV": 4.14}, "film": {"formula": "ScAs", "space_group": "Fm-3m", "lattice_lengths_A": [5.47, 5.47, 5.47], "face": "(100)", "cells_in_the_ending": 1, "outer_planes_before_relaxing": "ScAs, ScAs at 2.7 Å", "on_the_relaxed_bare_face": "each element's outermost atom lies at a depth of 0.0 Å for As and 0.2 Å for Sc", "note": "The lattice lengths are the unstrained crystal's, and the bare levels the strained film's.", "bare_work_function_eV": 4.36}, "fit": "3 cells of ScAs(100) on 5 of TiH₂(101), with [001] along [10-1], in 41.9 Å² and 90 atoms; the film is strained by −2.7% and −4.0% in the plane and +1.5% along its normal", "values": {"work_of_separation_J_per_m2": 1.3, "shortest_distance_across_A": 2.09, "contact_potential_eV": 0.22}, "standard_errors": {}, "definitions": {"work_of_separation_J_per_m2": "The energy to part the interface into two relaxed slabs, with the film still strained.", "shortest_distance_across_A": "The shortest distance between an atom of the substrate and one of the film.", "contact_potential_eV": "The film's work function less the substrate's, on the bare faces that join."}, "search": ["the learned potential PET-MAD, with D3's dispersion, relaxed 32 placings, and has a work of separation of 1.55 J/m² for this one", "TiH₂ ends, before relaxing and in one cell of its face, in H, Ti at 0.6 Å, H at 1.3 Å, H at 2.5 Å", "ScAs ends, before relaxing and in one cell of its face, in ScAs, ScAs at 2.7 Å"], "other_endings": [], "bonding": "shortest distance across 2.09 Å (Sc–H, the film's atom first); contacts within 1.17 times their covalent radii and 0.7 Å of both atoms' shortest: Sc–H 4.8 per nm² at 2.09 Å, As–Ti 16.7 per nm² at 2.66–3.13 Å, Sc–Ti 2.4 per nm² at 3.14 Å", "structure": {"cell_A": [[-4.486, 2.729, 0.0], [-6.393, -5.457, 0.0], [0.0, 0.0, 35.84]], "symbols": "H Ti H H Ti H H Ti H H Ti H H Ti H H Ti H H Ti H H Ti H H Ti H H Ti H H Ti H H Ti H H Ti H H Ti H H Ti H H Ti H H Ti H H Ti H H Ti H H Ti H Sc As Sc As Sc As Sc As Sc As Sc As Sc As Sc As Sc As Sc As Sc As Sc As Sc As Sc As Sc As", "substrate_atoms": 60, "positions_from_the_learned_potential_A": [[-7.29, -1.19, 6.88], [-4.32, -3.0, 7.67], [-5.85, -2.06, 8.26], [-4.38, -2.95, 9.51], [-5.91, -2.02, 10.17], [-7.45, -1.09, 10.78], [-5.98, -1.97, 12.04], [-7.49, -1.04, 12.67], [-4.57, -2.82, 13.15], [-7.72, -0.9, 14.53], [-7.7, -2.7, 15.28], [-6.26, -1.78, 14.38], [-4.22, -1.19, 6.88], [-5.73, -0.27, 7.67], [-2.78, -2.06, 8.26], [-5.79, -0.22, 9.51], [-2.84, -2.02, 10.17], [-4.37, -1.09, 10.78], [-2.91, -1.96, 12.06], [-4.44, -0.98, 12.65], [-5.97, -0.06, 13.34], [-4.47, -0.87, 14.56], [-4.76, -2.7, 14.98], [-3.23, -2.0, 15.7], [-5.63, 1.54, 6.88], [-2.66, -0.27, 7.67], [-4.19, 0.66, 8.26], [-2.72, -0.22, 9.51], [-4.25, 0.71, 10.17], [-1.3, -1.09, 10.78], [-4.34, 0.8, 12.05], [-1.38, -1.02, 12.69], [-2.89, -0.1, 13.35], [-1.35, -1.04, 14.62], [-6.11, -0.09, 15.28], [-4.46, 0.72, 15.92], [-2.56, 1.54, 6.88], [-4.07, 2.46, 7.67], [-1.12, 0.66, 8.26], [-4.13, 2.5, 9.51], [-1.18, 0.71, 10.17], [-2.71, 1.64, 10.78], [-1.29, 0.75, 12.06], [-9.19, -3.76, 12.7], [-4.31, 2.62, 13.35], [-9.15, -3.77, 14.62], [-2.87, -0.14, 15.27], [-7.66, -4.54, 15.92], [-5.88, -3.91, 6.88], [-7.39, -3.0, 7.67], [-8.92, -2.06, 8.26], [-7.45, -2.95, 9.51], [-8.99, -2.02, 10.17], [-6.03, -3.81, 10.78], [-9.06, -1.97, 12.06], [-6.14, -3.79, 12.65], [-7.66, -2.85, 13.34], [-6.25, -3.79, 14.55], [-10.65, -2.83, 15.27], [-9.17, -1.65, 15.7], [-4.58, 0.32, 28.74], [-2.34, -1.05, 28.96], [-2.34, -1.05, 26.1], [-4.58, 0.31, 26.08], [-4.58, 0.31, 23.33], [-2.34, -1.05, 23.33], [-2.35, -1.05, 20.58], [-4.6, 0.3, 20.6], [-4.57, 0.33, 17.97], [-2.34, -1.04, 17.78], [-8.21, -0.59, 28.74], [-5.96, -1.96, 28.96], [-5.97, -1.96, 26.1], [-8.21, -0.6, 26.08], [-8.21, -0.6, 23.33], [-5.97, -1.96, 23.33], [-5.96, -1.97, 20.61], [-8.2, -0.6, 20.52], [-8.21, -0.6, 17.87], [-5.97, -1.96, 17.29], [-7.35, -4.23, 28.74], [-9.59, -2.87, 28.96], [-9.59, -2.87, 26.1], [-7.35, -4.24, 26.08], [-7.35, -4.24, 23.33], [-9.59, -2.87, 23.33], [-9.6, -2.87, 20.58], [-7.35, -4.22, 20.6], [-7.36, -4.26, 17.97], [-9.6, -2.88, 17.78]], "relaxed_positions_A": [[-7.29, -1.19, 6.88], [-4.32, -3.0, 7.67], [-5.85, -2.06, 8.26], [-4.38, -2.95, 9.51], [-5.91, -2.02, 10.17], [-7.45, -1.09, 10.78], [-6.01, -1.95, 12.04], [-7.54, -1.01, 12.69], [-4.6, -2.8, 13.2], [-7.71, -0.9, 14.58], [-7.72, -2.7, 15.31], [-6.25, -1.79, 14.43], [-4.22, -1.19, 6.88], [-5.73, -0.27, 7.67], [-2.78, -2.06, 8.26], [-5.79, -0.22, 9.51], [-2.84, -2.02, 10.17], [-4.37, -1.09, 10.78], [-2.94, -1.94, 12.06], [-4.48, -0.97, 12.65], [-6.0, -0.05, 13.36], [-4.49, -0.87, 14.6], [-4.76, -2.7, 15.03], [-3.23, -1.97, 15.76], [-5.63, 1.54, 6.88], [-2.66, -0.27, 7.67], [-4.19, 0.66, 8.26], [-2.72, -0.22, 9.51], [-4.25, 0.71, 10.17], [-1.3, -1.09, 10.78], [-4.35, 0.81, 12.07], [-1.41, -1.0, 12.71], [-2.92, -0.09, 13.37], [-1.36, -1.02, 14.66], [-6.12, -0.07, 15.32], [-4.46, 0.71, 15.99], [-2.56, 1.54, 6.88], [-4.07, 2.46, 7.67], [-1.12, 0.66, 8.26], [-4.13, 2.5, 9.51], [-1.18, 0.71, 10.17], [-2.71, 1.64, 10.78], [-1.3, 0.77, 12.07], [-9.22, -3.74, 12.71], [-4.33, 2.64, 13.37], [-9.18, -3.77, 14.65], [-2.88, -0.14, 15.3], [-7.65, -4.54, 15.99], [-5.88, -3.91, 6.88], [-7.39, -3.0, 7.67], [-8.92, -2.06, 8.26], [-7.45, -2.95, 9.51], [-8.99, -2.02, 10.17], [-6.03, -3.81, 10.78], [-9.09, -1.95, 12.06], [-6.17, -3.76, 12.66], [-7.69, -2.83, 13.36], [-6.26, -3.78, 14.6], [-10.65, -2.82, 15.3], [-9.18, -1.66, 15.76], [-4.55, 0.29, 28.82], [-2.3, -1.07, 29.03], [-2.31, -1.07, 26.18], [-4.55, 0.29, 26.15], [-4.55, 0.29, 23.41], [-2.31, -1.08, 23.41], [-2.31, -1.08, 20.66], [-4.56, 0.27, 20.67], [-4.54, 0.3, 18.04], [-2.31, -1.06, 17.81], [-8.18, -0.62, 28.82], [-5.93, -1.98, 29.03], [-5.93, -1.98, 26.18], [-8.18, -0.62, 26.15], [-8.18, -0.62, 23.41], [-5.93, -1.99, 23.41], [-5.93, -1.99, 20.72], [-8.18, -0.62, 20.6], [-8.18, -0.62, 17.91], [-5.95, -1.98, 17.29], [-7.32, -4.26, 28.82], [-9.56, -2.89, 29.03], [-9.56, -2.89, 26.18], [-7.32, -4.26, 26.15], [-7.32, -4.26, 23.41], [-9.56, -2.9, 23.41], [-9.56, -2.89, 20.66], [-7.31, -4.25, 20.67], [-7.32, -4.27, 18.03], [-9.58, -2.9, 17.82]], "largest_force_eV_per_A": 0.021}, "notes_on_the_results": {"warnings": ["ScAs has few states at its Fermi level, which its faces, strain or doping can therefore move, and it's calculated without spin–orbit coupling.", "The joined cell has rearranged, moving an atom of H in TiH₂ by 1.4 Å, and another search could end elsewhere."]}, "run_times": ["structure search with the learned potential PET-MAD and D3 (90 atoms): 127 s on 16 vCPUs (AMD EPYC).", "r²SCAN+rVV10 relaxation of a slab in our DFT code, 3 runs (30 to 90 atoms): 38 to 145 s each on 16 vCPUs (Intel Xeon).", "r²SCAN+rVV10 single point of a slab in our DFT code, 3 runs (30 to 90 atoms): 92 to 587 s each on 16 vCPUs (Intel Xeon)."]}